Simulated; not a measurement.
{"material": "bilayer Ta₂Te₃", "family": "van der Waals bilayers", "design": {"layer": "Ta2Te3"}, "joint": "bilayer Ta₂Te₃", "method": "Two layers in vacuum, at 0 K, with their atoms and lattice relaxed in r²SCAN+rVV10 (PAW, 500 eV, and 700 eV for the lattice). They are also pressed up to 1.2 Å closer and relaxed again, and the lower minimum is kept. Stiffnesses are those between the layers' centres of mass, with each plane of atoms free to move as a whole, and that for shear is the mean of two directions. The parted layers keep the joint's lattice. Where a crystal has two unlike gaps that alternate, only one is calculated. Band gaps are found on a k-mesh, where any spin–orbit shift is r²SCAN's, and any shift to HSE06 is interpolated from a mesh that may be coarser. Energies and forces have no spin–orbit coupling or dipole correction. No other stacking, magnetic order or charge-density wave is sought.", "check_against_measurements": {"summary": "Against the shear modes of few-layer graphene, hBN and 18 stacks of chalcogenides, measured by Raman scattering or pump and probe, the mean shear stiffness was 38% off in a change between two of them, and it met the check's bar only without Bi₂Te₃ (Zhao et al., 2014), which had been set aside beforehand. It was too low in every case, and by 26 to 62% in the tellurides, among them MnBi₂Te₄ (Bartram et al., 2022), the only magnet or ternary, and one crystal's softer direction was threefold off (Froehlicher et al., 2017). Against breathing modes the normal stiffness was too low in 17 of 20 crystals, and most of its error is from Bi₂Te₃ and MnBi₂Te₄, whose measurements others contradict. The gap was 0.15 Å wider on average than 26 bulk crystals' (Crystallography Open Database), or 0.08 Å without the four whose outermost atoms are pnictogens. The work of separation missed its bar, and at 0.19 J/m² off in a change did no better than predicting none.", "properties": {"shear stiffness": {"bar": "met", "least_change_taken_as_resolved": "40%"}, "normal stiffness": {"bar": "missed, with an error in a change of 76% on all 20 crystals, against a bar of 28%, and 104% for predicting no change", "least_change_taken_as_resolved": "80%"}, "gap between the layers": {"bar": "missed, with an error in a change of 0.33 Å, against a bar of 0.15, and 0.64 for predicting no change", "least_change_taken_as_resolved": "0.35 Å"}}, "failed": {"work of separation": "an error in a change of 0.19 J/m², against a bar of 0.10 and 0.19 for predicting no change"}}, "start": "The layers began as they lie in a library's structure of the crystal, which a learned potential had relaxed. Their gap began at 2.74 Å. Once relaxed, they were pressed 1.2 Å closer and relaxed again, which led to the same energy, within 0.002 J/m².", "spins": "The calculation has no spin polarisation.", "k_mesh": [16, 6], "values": {"normal_stiffness_GPa_per_nm": 65.0, "breathing_mode_per_cm": 23.1, "breathing_mode_share_of_rigid_motion": 1.0, "shear_stiffness_GPa_per_nm": 17.2, "shear_modes_per_cm": [9.4, 13.9], "gap_between_outermost_nuclei_angstrom": 2.415, "nearest_atoms": "Te–Te", "nearest_distance_angstrom": 3.77, "work_of_separation_J_per_m2": 0.349, "rigid_pull_angstrom_and_J_per_m2": [[-0.3535, 0.0613], [-0.1735, 0.0124], [0.0065, 0.0], [0.1865, 0.01], [0.3665, 0.0322], [0.5465, 0.06], [0.7265, 0.0895], [0.9065, 0.1185], [1.0865, 0.1458]], "one_layer_as_it_lies_in_the_joint": {"method": "HSE06 plus r²SCAN's spin–orbit shift; so small a gap may close between the mesh's points", "band_gap_eV": 0.11}, "bilayer": {"method": "r²SCAN+rVV10 without spin–orbit coupling", "band_gap_eV": 0}}, "structure_before_relaxing": {"lattice_angstrom": [[3.4808, 0.0, 0.0], [-1.7404, 10.1844, 0.0], [0.0, 0.0, 27.0]], "symbols": ["Ta", "Te", "Te", "Te", "Ta", "Te", "Ta", "Ta", "Te", "Te", "Ta", "Te", "Te", "Te", "Ta", "Te", "Ta", "Ta", "Te", "Te"], "positions_angstrom": [[1.74, 8.227, 9.473], [1.74, 6.638, 7.158], [1.74, 6.102, 11.369], [0.0, 9.504, 11.419], [0.0, 5.677, 9.178], [0.0, 9.882, 7.87], [0.0, 0.974, 9.815], [1.74, 3.524, 10.111], [0.0, 3.099, 7.919], [0.0, 2.564, 12.131], [0.0, 8.718, 17.185], [0.0, 7.129, 14.869], [0.0, 6.594, 19.081], [1.74, 9.995, 19.13], [1.74, 6.169, 16.889], [0.0, 0.189, 15.581], [1.74, 1.466, 17.527], [0.0, 4.016, 17.822], [1.74, 3.591, 15.631], [1.74, 3.055, 19.842]], "layer": [0, 0, 0, 0, 0, 0, 0, 0, 0, 0, 1, 1, 1, 1, 1, 1, 1, 1, 1, 1]}, "structure": {"lattice_angstrom": [[3.5127, 0.0, 0.0], [-1.7564, 10.2601, 0.0], [0.0, 0.0, 27.0]], "symbols": ["Ta", "Te", "Te", "Te", "Ta", "Te", "Ta", "Ta", "Te", "Te", "Ta", "Te", "Te", "Te", "Ta", "Te", "Ta", "Ta", "Te", "Te"], "positions_angstrom": [[1.756, 8.322, 9.706], [1.756, 6.752, 7.41], [1.756, 6.196, 11.495], [0.0, 9.628, 11.585], [0.0, 5.826, 9.372], [0.0, 10.023, 8.161], [0.0, 1.059, 10.045], [1.756, 3.575, 10.329], [0.0, 3.158, 8.209], [0.0, 2.677, 12.289], [0.0, 8.706, 16.948], [0.0, 7.088, 14.704], [0.0, 6.607, 18.784], [1.756, 10.002, 18.832], [1.756, 6.19, 16.665], [0.0, 0.137, 15.409], [1.756, 1.443, 17.287], [0.0, 3.939, 17.621], [1.756, 3.569, 15.498], [1.756, 3.013, 19.583]], "layer": [0, 0, 0, 0, 0, 0, 0, 0, 0, 0, 1, 1, 1, 1, 1, 1, 1, 1, 1, 1]}, "run_times": ["r²SCAN+rVV10 relaxation of the lattice in the DFT code, 2 runs (20 atoms): 890 to 1,114 s each on 16 vCPUs (AMD EPYC).", "r²SCAN+rVV10 relaxation, 3 runs (10 to 20 atoms): 37 to 163 s each on 16 vCPUs (AMD EPYC).", "r²SCAN+rVV10 single points, 13 runs (20 atoms): 67 to 691 s each on 16 vCPUs (AMD EPYC).", "r²SCAN+rVV10 band edges, 3 runs (10 to 20 atoms): 18 to 50 s each on 16 vCPUs (AMD EPYC).", "r²SCAN spin–orbit band edges (10 atoms): 182 s on 16 vCPUs (AMD EPYC).", "HSE06 band edges (10 atoms): 251 s on 16 vCPUs (AMD EPYC)."]}